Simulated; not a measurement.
{"formula": "Ga4Sn", "space_group": "I4/mmm", "property": "plasma frequency and Fermi velocity", "method": {"name": "r²SCAN", "program": "The DFT code and BoltzTraP2 26.3.1", "known_error": "In our tests on 28 metals, its plasma frequencies missed the measured ones by 13% in the median and were mostly too high, most of all in the magnets Fe and FeSn, at 1.7 and 2.6 times the measured."}, "notes": ["BoltzTraP2 interpolated the bands from 1224 irreducible k-points. The sums over the Fermi surface are at 300 K, without spin–orbit coupling. The plasma frequency is Drude's, unscreened. All electrons are taken to have one mean free path λ, which isn't calculated. Correlations that make electrons heavier are left out.", "The remaining notes are on the crystal's structure and ground state.", "r²SCAN puts grey tin, the reference for Sn, about 0.1 eV per atom too far below white tin, the metal (against the real difference in Mehl et al., arXiv:2010.07168). So a metal's formation energy can be about 0.1 eV too high for each Sn atom, as our fit to measured intermetallics also finds, with a wide scatter. That changes its energy above the hull only where elemental Sn is a competing phase."], "structure": {"cell": {"a": 4.289, "c": 11.085}, "sites": [["Ga", "4d", 0, 0.5, 0.25], ["Ga", "4e", 0, 0, 0.3893], ["Sn", "2a", 0, 0, 0]], "relaxed_in": "r²SCAN", "starting_structure": "a calculated one from the Alexandria database"}, "values": {"plasma_frequency_eV": 7.8, "rms_fermi_velocity_1e5_m_per_s": 11.6, "resistivity_times_mean_free_path_1e-16_ohm_m2": 10.2, "lowest_plasma_frequency_eV": 6.46, "highest_plasma_frequency_eV": 8.39, "resistivity_times_mean_free_path_along_best_axis_1e-16_ohm_m2": 8.89, "resistivity_times_mean_free_path_along_worst_axis_1e-16_ohm_m2": 14.2}, "ground_state": {"method": "r²SCAN", "program": "dft", "energy_above_hull_meV_per_atom": 133, "magnetic_order": "none"}, "notes_on_the_results": {"notes": ["The plasma frequency is 8.39 eV in the ab plane and 6.46 along c, with a root mean square of 7.80. On their own k-mesh, these sums have 0.35 states per eV and atom at the Fermi level.", "The resistivity times λ is 8.89 × 10⁻¹⁶ Ω m² in the ab plane and 14.2 along c, with a harmonic mean of 10.2."]}, "run_times": {"this_property": ["r²SCAN single point with band energies, 5 runs (5 atoms, 512 k-points): from 14 s (bands at 89 k-points) to 24 s (bands at 320 k-points) on 4 vCPUs (Intel Xeon), summing to 91 s.", "r²SCAN single point with band energies, 2 runs (5 atoms, 512 k-points): 17 s (bands at 444 k-points) and 17 s (bands at 1,224 k-points) on 16 vCPUs (Intel Xeon).", "BoltzTraP2, band interpolation and Boltzmann transport, 4 runs (5 atoms): from 9 s (4 bands, 89 irreducible k-points) to 16 s (5 bands, 1,224 irreducible k-points) on 4 vCPUs (AMD EPYC), summing to 46 s.", "Together these used 18 vCPU-minutes."]}}